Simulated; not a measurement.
{"formula": "C17H16N2O3", "space_group": "P-1", "property": "spin–orbit splittings at the band edges", "method": {"name": "r²SCAN with spin–orbit coupling", "program": "dft", "known_error": "In our tests on 11 semiconductors with no atom heavier than tellurium, r²SCAN's split-off energies were typically 5% under the measured ones (in Carrier and Wei, arXiv:cond-mat/0403409), while its gaps are usually too narrow, and its spin splittings have had only one test against measurement (Sakano et al., arXiv:1205.3005)."}, "notes": ["The bands, and so the gap, were made self-consistent with spin–orbit coupling, with no atom moved.", "The crystal has an inversion, which with time reversal keeps every level twofold, so no band's spins are split.", "Coordinates of k are in the reciprocal axes of the conventional cell."], "caution": "The crystal's structure or ground state is in some doubt; see the notes after the results.", "values": {"r²SCAN_gap_without_the_coupling_eV": 1.17, "r²SCAN_gap_with_the_coupling_eV": 1.17, "valence_top_at": "zone-boundary point k = (0.5, −0.5, 0)", "conduction_bottom_at": "zone-boundary point k = (0.5, −0.5, 0.5)", "valence_spin_splitting_meV": 0, "valence_spin_splitting_coefficient_α_eV_Å": 0, "conduction_spin_splitting_meV": 0, "conduction_spin_splitting_coefficient_α_eV_Å": 0}, "structure": {"cell": {"a": 8.887, "b": 9.08, "c": 9.35, "alpha": 102.93, "beta": 101.54, "gamma": 108}, "sites": [["C", "2i", 0.0292, 0.3478, 0.321], ["C", "2i", 0.0244, 0.8226, 0.7343], ["C", "2i", 0.0458, 0.9367, 0.1946], ["C", "2i", 0.0834, 0.576, 0.6945], ["C", "2i", 0.129, 0.1707, 0.8121], ["C", "2i", 0.171, 0.87, 0.2571], ["C", "2i", 0.1934, 0.914, 0.8084], ["C", "2i", 0.1932, 0.3359, 0.9374], ["C", "2i", 0.2251, 0.8932, 0.4145], ["C", "2i", 0.2318, 0.7808, 0.1574], ["C", "2i", 0.2517, 0.6666, 0.7638], ["C", "2i", 0.2532, 0.0949, 0.8659], ["C", "2i", 0.3047, 0.8347, 0.8205], ["C", "2i", 0.3203, 0.3203, 0.0657], ["C", "2i", 0.3395, 0.8308, 0.4717], ["C", "2i", 0.3468, 0.7182, 0.2128], ["C", "2i", 0.3998, 0.745, 0.3699], ["H", "2i", 0.0397, 0.4446, 0.6485], ["H", "2i", 0.0471, 0.9346, 0.0767], ["H", "2i", 0.0936, 0.3603, 0.9778], ["H", "2i", 0.1591, 0.4181, 0.3807], ["H", "2i", 0.129, 0.1834, 0.6985], ["H", "2i", 0.1778, 0.9618, 0.4926], ["H", "2i", 0.2066, 0.1745, 0.32], ["H", "2i", 0.1911, 0.763, 0.0355], ["H", "2i", 0.3073, 0.3602, 0.1799], ["H", "2i", 0.2501, 0.435, 0.8947], ["H", "2i", 0.3403, 0.6073, 0.7677], ["H", "2i", 0.3654, 0.1474, 0.8328], ["H", "2i", 0.3837, 0.8489, 0.593], ["H", "2i", 0.3956, 0.6504, 0.1364], ["H", "2i", 0.4358, 0.9063, 0.8731], ["H", "2i", 0.4469, 0.3896, 0.0679], ["O", "2i", 0.2944, 0.1516, 0.0304], ["O", "2i", 0.3978, 0.3599, 0.6538], ["O", "2i", 0.4475, 0.3107, 0.4338], ["N", "2i", 0.086, 0.1011, 0.2906], ["N", "2i", 0.4739, 0.3132, 0.569]], "relaxed_in": "r²SCAN+rVV10", "starting_structure": "a measured one from the Crystallography Open Database"}, "ground_state": {"method": "r²SCAN+rVV10", "program": "dft", "energy_above_hull_meV_per_atom": 272, "magnetic_order": "none"}, "notes_on_the_results": {"notes": ["Without the coupling, neither edge is a threefold level that lies clear of the other bands, so no split-off energy is given.", "The remaining notes are on the crystal's structure and ground state.", "Its volume ends 8% smaller than in the measured structure from which it began. The calculation leaves out thermal and zero-point expansion.", "In our tests on crystals of molecules, so narrow a gap in r²SCAN+rVV10 was typically 25 to 40% narrower than HSE06's, which may itself be too narrow."]}, "run_times": {"this_property": ["r²SCAN single point, 2 runs (76 atoms): 14 s (18 k-points) and 37 s (64 k-points) on 16 vCPUs (Intel Xeon).", "r²SCAN single point with band energies, 2 runs (76 atoms, 18 k-points): 26 s (bands at 30 k-points) and 36 s (bands at 76 k-points) on 16 vCPUs (Intel Xeon).", "r²SCAN+SOC single point with band energies (76 atoms, 18 k-points, with a search for the band edges over many further k-points): 53 s on 16 vCPUs (Intel Xeon).", "Together these used 44 vCPU-minutes."]}}